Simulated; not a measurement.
{"formula": "Pb3EuCl8", "space_group": "R-3m", "property": "band gap", "method": {"name": "HSE06, without phonons or spin–orbit coupling", "program": "our DFT code", "known_error": "In our tests on three rock-salt chalcogenides of divalent europium, HSE06's gap was 1 to 1.5 eV narrower than the measured one, and we have no test on its other compounds."}, "notes": ["With divalent europium this gap depends on the code: VASP's is usually about 0.3 eV narrower than our DFT code's.", "Spin–orbit coupling, which is left out, may narrow or close this gap.", "In our tests on 186 insulators with lead, it took 0.3 eV off the gap in the median, and up to 1.4.", "HSE06 with spin–orbit coupling isn't set up here for magnets.", "Coordinates of k are in the reciprocal axes of the conventional cell.", "The remaining notes are on the crystal's structure and ground state.", "r²SCAN can make the volume of a compound of divalent Eu 5% too small."], "caution": "The crystal's structure or ground state is in some doubt; see the notes after the results.", "structure": {"cell": {"a": 4.402, "c": 64.32}, "sites": [["Pb", "3a", 0, 0, 0], ["Pb", "6c", 0, 0, 0.0854], ["Eu", "3b", 0, 0, 0.5], ["Cl", "6c", 0, 0, 0.1872], ["Cl", "6c", 0, 0, 0.27], ["Cl", "6c", 0, 0, 0.3557], ["Cl", "6c", 0, 0, 0.4413]], "relaxed_in": "r²SCAN+rVV10", "starting_structure": "a calculated one, made by putting other elements into a structure from the Materials Project or the Crystallography Open Database and relaxing it with the learned potential PET-OMat"}, "values": {"band_gap_eV": 1.11, "gap_type": "direct", "valence_top_at": "zone-boundary point k = (0, 0, 1.5)", "conduction_bottom_at": "zone-boundary point k = (0, 0, 1.5)", "least_direct_gap_eV": 1.11, "band_gap_with_spin_orbit_eV": null}, "ground_state": {"method": "r²SCAN+rVV10", "program": "our DFT code", "energy_above_hull_meV_per_atom": 103, "band_gap_eV": 0.0, "band_gap_with_spin_orbit_eV": 0.0, "magnetic_order": "ferromagnetic", "kind_of_order_is_decided_in_this_method": false}, "notes_on_the_results": {"notes": ["Both edges belong to the majority spin.", "The valence bands are as high at Γ, to within 0.01 eV.", "The structure was relaxed as a metal's, since r²SCAN+rVV10 leaves it no gap.", "The remaining notes are on the crystal's structure and ground state.", "The crystal's relaxation moved far from the starting structure.", "The magnetic order is undecided, since the lowest states are too close to rank with confidence.", "r²SCAN puts europium's filled 4f states too high, which often closes a gap, and then makes its magnetic order unreliable. In that functional the crystal's electrons nearly fill whole bands, so the real one may well be a semiconductor.", "r²SCAN+rVV10 can choose the wrong magnetic order in a metal."]}, "run_times": {"this_property": ["Our DFT code, HSE06 single point with band energies (12 atoms, 49 k-points, bands at 5 k-points, spin-polarised): 58 s on 16 vCPUs (Intel Xeon)."]}}